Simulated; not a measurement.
{"formula": "KLaSiS4", "space_group": "P2_1/m", "property": "refractive index and optical absorption", "method": {"name": "r²SCAN+rVV10 by independent particles, moved to HSE06's gap, without excitons, local fields, phonons or spin–orbit coupling", "program": "dft", "known_error": "In our tests on 54 crystals with direct gaps over 1.2 eV, it missed the refractive index measured below the gap by 3% on average, while Abbe numbers were about a quarter too high, and absorption near the edge was often only half the measured."}, "notes": ["r²SCAN+rVV10 misplaces the f levels of La, so the transitions from or to them are unreliable.", "The onsets share the error of HSE06's gap. In our tests on 150 semiconductors to which it gave 1 to 4 eV, HSE06 missed the measured gap by 0.3 eV on average, and was up to about 1 eV too narrow in ionic ones.", "Coordinates of k are in the reciprocal axes of the conventional cell.", "The remaining notes are on the crystal's structure and ground state.", "The gap in r²SCAN+rVV10 is typically 20 to 30% too narrow, by our tests."], "values": {"refractive_index_at_long_wavelengths": 2.18, "electronic_permittivity": 4.73, "refractive_index_at_589_nm": 2.26, "refractive_index_at_589_nm_by_polarisation": {"nearly perpendicular to the ab plane": 2.22, "along b": 2.26, "at 7° from a": 2.3}, "birefringence_at_long_wavelengths": 0.071, "birefringence_at_589_nm": 0.087, "abbe_number": 19, "onset_of_direct_absorption_at_1_per_μm_eV": 3.84, "onset_above_band_gap_eV": 0.3, "onset_of_direct_absorption_at_10_per_μm_eV": 4.41, "direct_absorption_at_589_nm_per_μm": 0, "efficiency_of_an_ideal_solar_cell_0.5_μm_thick_by_direct_absorption_percent": 0.5}, "structure": {"cell": {"a": 6.564, "b": 6.571, "c": 8.604, "beta": 107.51}, "sites": [["K", "2e", 0.2218, 0.25, 0.4326], ["La", "2e", 0.267, 0.25, 0.9476], ["Si", "2e", 0.7103, 0.25, 0.8092], ["S", "2e", 0.8898, 0.25, 0.0619], ["S", "2e", 0.906, 0.25, 0.6564], ["S", "4f", 0.5002, 0.0024, 0.2317]], "relaxed_in": "r²SCAN+rVV10", "starting_structure": "a calculated one from the Materials Project"}, "ground_state": {"method": "r²SCAN+rVV10", "program": "dft", "energy_above_hull_meV_per_atom": 0, "magnetic_order": "none"}, "notes_on_the_results": {"notes": ["Every transition is moved up by 0.57 eV, which makes the least direct gap 3.61 eV, as in HSE06. The band gap in HSE06 is 3.54 eV, and without phonons nothing is absorbed between the two.", "The transition across r²SCAN+rVV10's least direct gap, at a point near k = (0.42, 0, −0.08), is weak: its Kane energy 2|p|²/m is 0.24 eV, as a mean over polarisations. The first transition at that point whose mean Kane energy is 1 eV or more lies 0.95 eV higher.", "Some polarisation reaches 1 per μm at 3.61 eV, and at 4.14 eV all of them do, a spread of 0.53 eV. The first polarisation lies along b and the last nearly perpendicular to the bc plane, 90° apart.", "Up to 11 eV, the mean ε₂, smoothed, has a peak of 8.2 at 7.4 eV."]}, "run_times": {"this_property": ["HSE06 single point with band energies (14 atoms, 24 k-points, bands at 3 k-points): 23 s on 16 vCPUs (AMD EPYC).", "r²SCAN+rVV10 single point with independent-particle optics, 2 runs (14 atoms, 54 k-points): 28 s (1 k-point for the optics, 53 empty bands) and 7.3 min (89 empty bands) on 4 vCPUs (AMD EPYC).", "Together these used 37 vCPU-minutes."]}}